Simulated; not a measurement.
{"formula": "Rb5US5", "space_group": "C2/m", "property": "magnetic ground state among collinear orders", "method": {"name": "r²SCAN+rVV10", "program": "dft", "known_error": "On compounds of Ce, Yb and the actinides in our tests, it told rightly whether a magnet has a net moment or is an antiferromagnet in 29 of 41, and gave moments to 30 of 43 that have no magnetic order. Its competing phases and elements may have used any of our builds. Put on one zero, their energies agreed within 0.13 meV per atom in nine of ten, but about one magnetic run in fifty ended in another state."}, "notes": ["The moments are spins alone, and a site's is that within a sphere whose radius is about 0.4 of its atom's shortest bond.", "A label such as S2 counts that element's sites, in the structure's order.", "The values with spin–orbit coupling rest on a further run, with no atom moved and the spins started along c. All the others leave it out. A small change in an actinide's spin doesn't show that the coupling matters little.", "A partly filled 5f shell has several states in r²SCAN, and a calculation can end in one that is up to 0.1 eV per atom above the lowest, with another gap and another ranking of the magnetic orders.", "The moments on uranium are the spins alone, without the orbital moment, which opposes the spin and is usually as large or larger. The real moments on uranium, and their order, may be quite different, or they may vanish.", "r²SCAN puts the filled 5f levels of uranium too high and the empty ones too low, so the real gap may be much wider than r²SCAN's.", "With spin–orbit coupling a gap in r²SCAN+rVV10 is usually too narrow, so it needn't be nearer the real one than the gap without."], "caution": "Some of these results are doubtful; see the notes after them.", "structure": {"cell": {"a": 15.036, "b": 5.996, "c": 8.791, "beta": 111.03}, "sites": [["Rb", "2a", 0, 0, 0], ["Rb", "4i", 0.2971, 0, 0.1976], ["Rb", "4i", 0.3309, 0, 0.6745], ["U", "2c", 0, 0, 0.5], ["S", "2d", 0, 0.5, 0.5], ["S", "4i", 0.1302, 0, 0.3734], ["S", "4i", 0.1338, 0, 0.7902]], "relaxed_in": "r²SCAN+rVV10", "starting_structure": "a calculated one from the Alexandria database"}, "values": {"magnetic_order": "antiferromagnetic", "kind_of_order_is_decided_in_this_method": true, "net_moment_μB_per_formula_unit": 0.0, "site_moments_μB": {"U": [1.23, -1.23], "S2": [0.05, -0.05], "S3": [0.05, -0.05]}, "with_spin_orbit": {"sizes_of_spin_moments_μB": {"U": 1.12}}, "without_it_on_the_same_k_points": {"sizes_of_spin_moments_μB": {"U": 1.23}}, "list_of_orders": [{"order": "the ground state's order (spins opposed in all of the U–U pairs at 6.00 Å, half at 8.09 Å and all at 8.79 Å)", "energy_meV_per_magnetic_atom": -4.4}, {"order": "spins opposed in all of the U–U pairs at 6.00 Å, half at 8.09 Å and none at 8.79 Å", "energy_meV_per_magnetic_atom": -4.3}, {"order": "spins opposed in none of the U–U pairs at 6.00 Å, none at 8.09 Å and all at 8.79 Å", "energy_meV_per_magnetic_atom": -0.4}, {"order": "spins opposed in none of the U–U pairs at 6.00 Å, all at 8.09 Å and none at 8.79 Å", "energy_meV_per_magnetic_atom": -0.3}, {"order": "parallel spins", "energy_meV_per_magnetic_atom": 0}]}, "ground_state": {"method": "r²SCAN+rVV10", "program": "dft", "energy_above_hull_meV_per_atom": 59}, "notes_on_the_results": {"notes": ["By their coarse meshes of k-points, the list's energies can be several meV off.", "Spins are opposed in all of the U–U pairs at 6.00 Å and in half at 8.09 Å. The spins form alternating (1 1 −1) layers, 4.9 Å apart. The pairs that S bridges at over 140° are U–S–U at 6.00 Å (180°), all opposed.", "This is the lowest state found from seven collinear starts. The list's distances and energies, per U, are from rougher runs with fewer k-points, on the structure relaxed from parallel spins. With the full k-points, and relaxed only where that promised a gain, this state lies 4.4 meV per U below parallel spins. Relaxing this order promised next to no gain, so its structure is the one to which the parallel start relaxed. The list leaves out further states, from −0.3 up."]}}